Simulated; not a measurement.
{"formula": "KFe(SeO4)2", "space_group": "C2/m", "property": "electric field gradients and quadrupole couplings", "method": {"name": "r²SCAN+U (U = 2.5 eV on Fe)", "program": "dft", "known_error": "In our tests on 74 crystals, none a known magnet or with a U, 83 quadrupole couplings lay typically 10% from the measured ones, but small ones can be far off, and in four salts with nearly degenerate d orbitals Fe's Mössbauer splittings were mostly 1.6 to 3 times too large."}, "notes": ["The gradients are for atoms at rest. Vzz is the tensor's principal value of largest size. A coupling is the size of eQVzz/h, for the isotope's tabulated quadrupole moment Q (Stone, IAEA, INDC(NDS)-0833, 2021). A site's number counts its element's sites in the structure's order.", "The gradients are those of the magnetic state, whose order, uneven filling of the orbitals or slight distortion can give a site a gradient or an asymmetry that the structure's symmetry forbids. Where it makes a site's atoms differ, the largest is given. An NQR line leaves out the hyperfine field of that order, which would split it.", "The remaining notes are on the crystal's structure and ground state.", "In our tests on oxides, the gap in r²SCAN with a U missed measured ones by 0.5 eV on average, and was about as often too wide as too narrow.", "r²SCAN+U can choose the wrong magnetic order, or give one to a crystal that really has none."], "caution": "Some of these results are doubtful; see the notes after them.", "values": {"sites": {"K": {"Vzz_1e21_V_per_m2": -2.05, "asymmetry": 0.08, "Vzz_axis": "at 37° to its shortest bond (to O)", "isotope": "39K", "quadrupole_coupling_size_MHz": 2.98, "highest_NQR_line_MHz": 1.49}, "Fe": {"Vzz_1e21_V_per_m2": 1.95, "asymmetry": 0.82}, "Se": {"Vzz_1e21_V_per_m2": -6.0, "asymmetry": 0.28}, "O1": {"Vzz_1e21_V_per_m2": 17.6, "asymmetry": 0.22, "isotope": "17O", "quadrupole_coupling_size_MHz": 10.9, "highest_NQR_line_MHz": 3.23}, "O2": {"Vzz_1e21_V_per_m2": 18.2, "asymmetry": 0.03, "isotope": "17O", "quadrupole_coupling_size_MHz": 11.3, "highest_NQR_line_MHz": 3.39}, "O3": {"Vzz_1e21_V_per_m2": 17.1, "asymmetry": 0.19, "isotope": "17O", "quadrupole_coupling_size_MHz": 10.6, "highest_NQR_line_MHz": 3.16}}}, "structure": {"cell": {"a": 8.351, "b": 5.448, "c": 7.949, "beta": 95.47}, "sites": [["K", "2a", 0, 0, 0], ["Fe", "2c", 0, 0, 0.5], ["Se", "4i", 0.3749, 0, 0.7025], ["O", "4i", 0.2367, 0, 0.5399], ["O", "4i", 0.3099, 0, 0.8872], ["O", "8j", 0.0097, 0.2545, 0.3153]], "relaxed_in": "r²SCAN+U (U = 2.5 eV on Fe)", "starting_structure": "a calculated one, made by putting other elements into a structure from the Materials Project or the Crystallography Open Database and relaxing it with the learned potential PET-OMat"}, "ground_state": {"method": "r²SCAN+U", "program": "dft", "energy_above_hull_meV_per_atom": 0, "magnetic_order": "antiferromagnetic"}, "notes_on_the_results": {"notes": ["Where the asymmetry is near 1, Vzz's sign and axis say little."]}, "run_times": {"this_property": ["r²SCAN+U single point with electric field gradients (24 atoms, 120 k-points, spin-polarised): 30 s on 16 vCPUs (AMD EPYC)."]}}